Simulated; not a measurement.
{"formula": "AuAlTe2", "space_group": "Ibam", "property": "point defect", "of": {"defect": "Pm on Au's site"}, "method": {"name": "HSE06 supercell at one k-point, with the atoms held where r²SCAN+rVV10 left them after a search in PBEsol, and corrected for its size, with the 4f electrons of Pm held in the core, as many as Pm³⁺ has", "program": "VASP 6.6.1, with our DFT code for the band gap and the permittivities, and pydefect 0.10.1 for the correction", "known_error": "This sort of defect wasn't checked systematically, but donors' levels deeper than 0.1 eV were 0.3 eV from measured ones on average, and anion vacancies' 0.5 eV; any level at which the 4f shell of Pm gains or loses an electron is missing, and so is any charge that needs one."}, "notes": ["Charges from +2 to 0 were calculated, in a supercell of 48 atoms whose images lie 11.9 Å apart. There, at one mean-value k-point, away from Γ, VASP relaxed eleven defect structures with PBEsol, and then, with r²SCAN+rVV10, the best at each charge that the defect held. A relaxation stops, often at its first step in the second functional, once it is predicted to gain under 4 meV more in the first or 8 meV in the second, and that gain is counted. One that runs out of steps may have up to 50 meV left. The size correction (after Kumagai and Oba) uses a static permittivity of 7.5 to 11.1 by axis.", "Only the nearest neighbours are listed, so longer bonds may be left out.", "The remaining notes are on the crystal's structure and ground state.", "Without spin–orbit coupling, a narrow gap in r²SCAN+rVV10 of a compound of Sb, Te, Hg or Tl can be too wide as well as too narrow."], "caution": "Some of these results are doubtful; see the notes after them.", "structure": {"cell": {"a": 7.119, "b": 9.928, "c": 6.623}, "sites": [["Au", "4c", 0, 0, 0], ["Al", "4b", 0.5, 0, 0.25], ["Te", "8j", 0.2004, 0.3496, 0]], "relaxed_in": "r²SCAN+rVV10", "starting_structure": "a calculated one from the Open Quantum Materials Database"}, "values": {"host_band_gap_eV": 1.4, "stable_charges": [2, 1, 0], "further_charges_may_be_stable": true, "transition_levels": [{"charges": "+2/+1", "above_valence_band_eV": 0.98, "below_conduction_band_eV": 0.42}, {"charges": "+1/0", "above_valence_band_eV": null, "below_conduction_band_eV": null}]}, "ground_state": {"method": "r²SCAN+rVV10", "program": "our DFT code", "energy_above_hull_meV_per_atom": 7, "magnetic_order": "none"}, "notes_on_the_results": {"notes": ["VASP then ran HSE06 on three of the defect's structures and on the perfect cell, with the atoms held. Those are the states that were stable in r²SCAN or might become so, and the hybrid hasn't tested any other charge. The valence-band top is the perfect cell's highest level, moved by r²SCAN's step from its k-point to the true top, and the gap of 1.4 eV is HSE06's by our DFT code. These values leave out spin–orbit coupling, which narrows the ground state's gap by 0.08 eV.", "As the Fermi level rises through the gap, the defect's charge goes from +2 to +1, then 0. (+2/+1) lies 0.98 eV above the valence-band top and 0.42 eV below the conduction-band bottom. (+1/0) isn't settled: at a charge of 0, a further electron may well be held like the one before it, but this method can't show by how much. It isn't known whether the defect can turn negative.", "Counting from the valence-band top, the study from r²SCAN+rVV10's energies, in the same gap, has (+2/+1) at 0.85 eV; (+1/0) not settled.", "At a charge of +2, it has 6 Te at 3.05 to 3.48 Å, 1 Au at 3.14 Å and 1 Al at 3.67 Å, where Au had 2 Te at 2.60 Å and 1 Au at 3.31 Å, and lies 1.7 Å off the site, and one Au atom has moved 1.3 Å away from the defect's site. At a charge of +1, with one unpaired electron and 66% of the atoms' spin on one Au, one Pm and one Te, it has 1 Au at 2.95 Å and 6 Te at 3.11 to 3.40 Å, where Au had 2 Te at 2.60 Å, and lies 1.9 Å off the site, and one Au atom has moved 1.4 Å away from the defect's site.", "At a charge of 0 at least one starting structure didn't settle, or rearranged the whole cell, and is left out. The 4f electrons of Pm are held in the core, so any band edge, level or trapping that they would bring is left out.", "These further numbers aren't settled. By HSE06's own states, at +2, +1 and 0, (+1/0) lies 0.19 eV inside the conduction band.", "The remaining notes are on the crystal's structure and ground state.", "Learned potentials relaxed some other structures of this formula and put them higher, and DFT didn't calculate them, so one may still be lower."]}, "run_times": {"this_property": ["Our DFT code, r²SCAN single point, 2 runs (8 atoms): 8 s (48 k-points) and 13 s (192 k-points) on 4 vCPUs (AMD EPYC).", "Our DFT code, r²SCAN single point with band energies, 2 runs (8 atoms, 48 k-points): 8 s (bands at 4 k-points) and 14 s (bands at 70 k-points) on 4 vCPUs (AMD EPYC).", "Our DFT code, HSE06 single point (8 atoms, 4×4×4 k-mesh): 38 s on 16 vCPUs (AMD EPYC).", "Our DFT code, r²SCAN single point with band energies (8 atoms, 75 k-points, bands at 4 k-points): 8 s on 4 vCPUs (AMD EPYC).", "Our DFT code, r²SCAN DFPT Γ-point phonons, permittivity and Born charges with their ground state (8 atoms, 5×5×5 k-mesh, 7×7×7 k-mesh for the density and further k-points of its own for the field's response): 79 s on 16 vCPUs (AMD EPYC).", "pydefect, finite-size charge corrections, 11 runs: 2 to 3 s each on 4 vCPUs, summing to 27 s.", "Its runs, timed or not, include those on the perfect crystal, and the semilocal search for the defect's structures."]}}